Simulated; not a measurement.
{"formula": "BiIrSe", "space_group": "P2_13", "property": "Raman spectrum", "method": {"name": "harmonic modes at Γ, from force constants, Born charges and Raman tensors by perturbation theory in r²SCAN, with Placzek's formula for a powder's areas at 532 nm and 300 K, off resonance", "program": "The DFT code, with our own scripts for the modes, their symmetries and their areas", "known_error": "In our tests on 40 insulators, half of 110 measured Raman lines were met within 1.4%, and nine in ten within 7%; the line of largest area was the one that is measured strongest in 8 of 10 crystals (whose spectra we took from memory), and no efficiency was set against a measured one."}, "notes": ["Strongest means of largest area. Widths aren't calculated, and a narrow line may stand taller.", "Only a few kinds of bond are examined in naming a mode's motion, so it may also stretch others.", "Polar modes are given at their transverse frequencies, with only the Raman area that is scattered within about 15 cm⁻¹ of those. Their longitudinal and oblique waves scatter at other frequencies, and are left out of the lines, the total and the shares.", "The vibrations are calculated without spin–orbit coupling, which can shift them with such heavy atoms.", "Stability away from Γ wasn't calculated.", "The remaining notes are on the crystal's structure and ground state.", "Without spin–orbit coupling, the gap in r²SCAN of a compound of Pb, Bi or Po can be far wider than the real one, as it is in PbTe and Bi₂Te₃.", "With spin–orbit coupling a gap in r²SCAN is usually too narrow, so it needn't be nearer the real one than the gap without."], "caution": "Some of these results are doubtful; see the notes after them.", "values": {"lines_allowed_by_symmetry": 14, "strongest_line_cm-1": 196, "strongest_line_percent_of_area": 40, "strongest_line_efficiency_1e-9_per_cm_per_sr": 24000, "total_efficiency_1e-9_per_cm_per_sr": 61000, "lines": [{"frequency_cm-1": 82, "symmetry": "A", "area_percent_of_strongest": 38, "kinetic_energy_and_motion": "Bi 73%, Ir 17%"}, {"frequency_cm-1": 85, "symmetry": "T", "area_percent_of_strongest": 1, "kinetic_energy_and_motion": "Bi 52%, Ir 35%"}, {"frequency_cm-1": 94, "symmetry": "E", "area_percent_of_strongest": 3, "kinetic_energy_and_motion": "Bi 53%, Ir 44%"}, {"frequency_cm-1": 118, "symmetry": "T", "area_percent_of_strongest": "<1", "kinetic_energy_and_motion": "Bi 79%, Ir 19%"}, {"frequency_cm-1": 132, "symmetry": "A", "area_percent_of_strongest": 72, "kinetic_energy_and_motion": "Ir 79%, Bi 20%; stretches Ir–Bi"}, {"frequency_cm-1": 137, "symmetry": "T", "area_percent_of_strongest": 4, "kinetic_energy_and_motion": "Ir 90%; stretches Ir–Bi and Ir–Se"}, {"frequency_cm-1": 151, "symmetry": "E", "area_percent_of_strongest": 7, "kinetic_energy_and_motion": "Bi 41%, Ir 34%, Se 25%; stretches Ir–Bi"}, {"frequency_cm-1": 156, "symmetry": "T", "area_percent_of_strongest": "<1", "kinetic_energy_and_motion": "Bi 47%, Ir 36%, Se 17%; stretches Ir–Bi"}, {"frequency_cm-1": 168, "symmetry": "T", "area_percent_of_strongest": 2, "kinetic_energy_and_motion": "Bi 55%, Ir 43%; stretches Ir–Bi"}, {"frequency_cm-1": 196, "symmetry": "A", "area_percent_of_strongest": 100, "kinetic_energy_and_motion": "Se 90%"}, {"frequency_cm-1": 196, "symmetry": "E", "area_percent_of_strongest": 14, "kinetic_energy_and_motion": "Se 72%, Ir 23%; stretches Ir–Se"}, {"frequency_cm-1": 198, "symmetry": "T", "area_percent_of_strongest": 3, "kinetic_energy_and_motion": "Se 93%; stretches Ir–Se"}, {"frequency_cm-1": 206, "symmetry": "T", "area_percent_of_strongest": "<1", "kinetic_energy_and_motion": "Se 76%, Ir 23%; stretches Ir–Se"}, {"frequency_cm-1": 213, "symmetry": "T", "area_percent_of_strongest": 5, "kinetic_energy_and_motion": "Se 79%"}], "optical_modes_by_where_symmetry_allows_them": {"Raman": "3A + 3E", "Raman and infrared": "8T"}, "mean_electronic_permittivity": 20.92}, "structure": {"cell": {"a": 6.345}, "sites": [["Bi", "4a", 0.3703, 0.3703, 0.3703], ["Ir", "4a", 0.0132, 0.0132, 0.0132], ["Se", "4a", 0.6208, 0.6208, 0.6208]], "relaxed_in": "r²SCAN", "starting_structure": "a calculated one from the Materials Project"}, "ground_state": {"method": "r²SCAN", "program": "dft", "energy_above_hull_meV_per_atom": 0, "magnetic_order": "none"}, "notes_on_the_results": {"notes": ["The line at 132 cm⁻¹ is 72% as strong as the strongest, so the calculation's error could make them change places.", "In the vibration at 196 cm⁻¹, with the largest move of an atom taken as 0.1 Å, the first-order changes of length include +0.02 Å for Ir–Se (2.57 Å long) and −0.12 Å for Bi–Se (2.75 Å long).", "With a least direct gap of only 1.24 eV in r²SCAN, the Raman strengths are rough, and in our test a gap of 1.2 eV gave ZnO the wrong strongest line. They grow fast as a gap narrows, so any error in the gap shows in them, and a laser of 2.33 eV that is near the real gap, or above it, gives other strengths, by resonance."]}, "run_times": {"this_property": ["r²SCAN DFPT Γ-point phonons, permittivity and Born charges with their ground state (12 atoms, 5×5×5 k-mesh, further k-points of its own for the field's response): 78 s on 16 vCPUs (AMD EPYC).", "r²SCAN DFPT Raman tensors and χ⁽²⁾ with their ground state (12 atoms, 4×4×4 k-mesh, 6×6×6 k-mesh for the density and further k-points of its own for the field's response): 1.7 min on 16 vCPUs (AMD EPYC).", "Together these used 48 vCPU-minutes."]}}